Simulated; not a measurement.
{"formula": "BaInTaO5", "space_group": "C2/c", "property": "Seebeck coefficient against doping and temperature", "of": {"carriers": "electrons"}, "method": {"name": "Boltzmann equation at a constant relaxation time, on r²SCAN's bands with spin–orbit coupling", "program": "The DFT code and BoltzTraP2 26.3.1", "known_error": "In our only tests with gaps over 1 eV in r²SCAN, on three oxides and TiCoSb, whose gaps reach 2.2 eV, it fell short of all 14 measured coefficients, typically by a third."}, "notes": ["BoltzTraP2 interpolated the bands from 190 k-points that symmetry leaves distinct, and misses further points near the edges by about 1 meV.", "Each mass is that of one parabolic band with as many electrons and the same conductivity or Seebeck coefficient.", "The values without an axis are for grains of all orientations side by side. In so low a symmetry the axes are the conductivity's principal ones, which are found anew at each doping and temperature.", "While one sign of carrier conducts, the coefficient depends on how the relaxation time changes with energy, and not on its length. The second set of values has scattering in proportion to the density of states, which in doped crystals missed measurements by more, nearly always falling short, and sometimes had the wrong sign.", "The highest power factor is sought among the dopings of 10¹⁷ to 10²¹ per cm³ that give the coefficient the carriers' own sign, and leave the Fermi level within 0.5 eV of the gap.", "Doping only moves the Fermi level in the static crystal's bands, which is crude at 10²¹ per cm³. Phonon drag and polarons are left out, and whether the crystal can be so doped or so heated isn't calculated.", "The remaining notes are on the crystal's structure and ground state.", "In a wide-gap oxide of Ti, V, Nb, Ta, Mo or W, the gap in r²SCAN is typically 0 to 15% below the measured edge of absorption, by our tests."], "caution": "Some of these results are doubtful; see the notes after them.", "values": {"net_doping_per_cm3": [1e+18, 1e+19, 1e+20, 1e+21], "seebeck_coefficient_microvolt_per_K": {"300 K": [-401, -211, -68, null], "600 K": [-493, -298, -125, null], "900 K": [-549, -352, -169, null]}, "seebeck_coefficient_with_scattering_by_density_of_states_microvolt_per_K": {"300 K": [-348, -164, -38, null], "600 K": [-438, -244, -78, null], "900 K": [-489, -293, -112, null]}, "seebeck_coefficient_by_axis_microvolt_per_K": {"best conducting": {"300 K": [-401, -211, -68, null], "600 K": [-493, -297, -125, null], "900 K": [-548, -352, -169, null]}, "second": {"300 K": [-400, -210, -68, null], "600 K": [-492, -297, -124, null], "900 K": [-547, -350, -168, null]}, "third": {"300 K": [-401, -211, -69, null], "600 K": [-494, -299, -127, null], "900 K": [-551, -355, -172, null]}}, "conductivity_over_relaxation_time_1e18_per_ohm_m_s": {"300 K": [0.057, 0.56, 5.1, null], "600 K": [0.053, 0.53, 4.9, null], "900 K": [0.049, 0.48, 4.5, null]}, "conductivity_over_relaxation_time_by_axis_1e18_per_ohm_m_s": {"best conducting": {"300 K": [0.071, 0.7, 6.3, null], "600 K": [0.066, 0.65, 6.0, null], "900 K": [0.06, 0.6, 5.6, null]}, "second": {"300 K": [0.061, 0.6, 5.4, null], "600 K": [0.056, 0.56, 5.1, null], "900 K": [0.052, 0.51, 4.8, null]}, "third": {"300 K": [0.04, 0.39, 3.6, null], "600 K": [0.037, 0.37, 3.4, null], "900 K": [0.034, 0.34, 3.2, null]}}, "fermi_level_above_the_conduction_band_bottom_eV": {"300 K": [-0.06, 0.01, 0.15, null], "600 K": [-0.17, -0.04, 0.13, null], "900 K": [-0.3, -0.12, 0.1, null]}, "conductivity_mass_in_electron_masses": {"300 K": [0.49, 0.5, 0.55, null], "600 K": [0.53, 0.54, 0.58, null], "900 K": [0.58, 0.58, 0.62, null]}, "seebeck_mass_in_electron_masses": {"300 K": [0.49, 0.49, 0.5, null], "600 K": [0.5, 0.5, 0.51, null], "900 K": [0.51, 0.51, 0.52, null]}, "highest_power_factor_over_relaxation_time_1e10_W_per_m_K2_s": {"300 K": 2.9, "600 K": 7.6, "900 K": 13}, "doping_at_that_power_factor_per_cm3": {"300 K": 3e+19, "600 K": 8e+19, "900 K": 1e+20}, "seebeck_coefficient_at_that_power_factor_microvolt_per_K": {"300 K": -136, "600 K": -140, "900 K": -143}, "gap_of_these_bands_eV": 3.23}, "structure": {"cell": {"a": 7.218, "b": 9.798, "c": 7.71, "beta": 113.15}, "sites": [["Ba", "4e", 0, 0.3272, 0.25], ["In", "4e", 0, 0.691, 0.25], ["Ta", "4a", 0, 0, 0], ["O", "4e", 0, 0.0471, 0.25], ["O", "8f", 0.0939, 0.1907, 0.5827], ["O", "8f", 0.2143, 0.4416, 0.9186]], "relaxed_in": "r²SCAN", "starting_structure": "a guess, made by putting other elements into a known structure and scaling its cell"}, "ground_state": {"method": "r²SCAN", "program": "dft", "energy_above_hull_meV_per_atom": 96, "magnetic_order": "none"}, "notes_on_the_results": {"notes": ["The bands have a gap of 3.23 eV, against a gap of 3.23 eV without spin–orbit coupling.", "Within 0.3 eV of their bottom, the conduction bands have minima at Γ (one valley).", "A null Seebeck coefficient at one doping is where the Fermi level would lie over 0.5 eV beyond the gap, which wasn't calculated."]}, "run_times": {"this_property": ["r²SCAN+SOC single point with band energies, 3 runs (16 atoms, 45 k-points): from 11 s (bands at 37 k-points) to 38 s (bands at 122 k-points) on 16 vCPUs, summing to 76 s.", "BoltzTraP2, band interpolation and Boltzmann transport (16 atoms, 13 bands, 190 irreducible k-points): 8 s on 4 vCPUs (Intel Xeon).", "BoltzTraP2, band interpolation and search for valleys (16 atoms, 13 bands, 190 irreducible k-points): 3 s on 4 vCPUs (Intel Xeon).", "Together these used 21 vCPU-minutes."]}}